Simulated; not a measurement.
{"formula": "SbAs3", "space_group": "R3m", "property": "plasma frequency and Fermi velocity", "method": {"name": "r²SCAN+rVV10", "program": "The DFT code and BoltzTraP2 26.3.1", "known_error": "In our tests on 28 metals, its plasma frequencies missed the measured ones by 13% in the median and were mostly too high, most of all in the magnets Fe and FeSn, at 1.7 and 2.6 times the measured."}, "notes": ["BoltzTraP2 interpolated the bands from 13720 irreducible k-points. The sums over the Fermi surface are at 300 K, without spin–orbit coupling. The plasma frequency is Drude's, unscreened. All electrons are taken to have one mean free path λ, which isn't calculated. Correlations that make electrons heavier are left out."], "caution": "The crystal's structure or ground state is in some doubt; see the notes after the results.", "values": {"plasma_frequency_eV": 2.31, "rms_fermi_velocity_1e5_m_per_s": 7.37, "resistivity_times_mean_free_path_1e-16_ohm_m2": 70.7, "lowest_plasma_frequency_eV": 2.27, "highest_plasma_frequency_eV": 2.4, "resistivity_times_mean_free_path_along_best_axis_1e-16_ohm_m2": 63.2, "resistivity_times_mean_free_path_along_worst_axis_1e-16_ohm_m2": 75.2}, "structure": {"cell": {"a": 3.912, "c": 21.592}, "sites": [["Sb", "3a", 0, 0, 0], ["As", "3a", 0, 0, 0.2248], ["As", "3a", 0, 0, 0.5017], ["As", "3a", 0, 0, 0.7332]], "relaxed_in": "r²SCAN+rVV10", "starting_structure": "a guess, made by putting other elements into another crystal's structure, and relaxing or resizing it with learned potentials"}, "ground_state": {"method": "r²SCAN+rVV10", "program": "dft", "energy_above_hull_meV_per_atom": 24, "magnetic_order": "none"}, "notes_on_the_results": {"notes": ["The plasma frequency is 2.27 eV in the ab plane and 2.40 along c, with a root mean square of 2.31. On their own k-mesh, these sums have 0.090 states per eV and atom at the Fermi level.", "The resistivity times λ is 75.2 × 10⁻¹⁶ Ω m² in the ab plane and 63.2 along c, with a harmonic mean of 70.7.", "The remaining notes are on the crystal's structure and ground state.", "Another structure of this formula, one from Alexandria in space group R-3m, lies 8 meV per atom below the crystal."]}, "run_times": {"this_property": ["r²SCAN+rVV10 single point with band energies, 7 runs (4 atoms, 500 k-points): from 18 s (bands at 98 k-points) to 39 s (bands at 320 k-points) on 4 vCPUs (Intel Xeon), summing to 3.3 min.", "r²SCAN+rVV10 single point with band energies, 8 runs (4 atoms, 500 k-points): from 16 s (bands at 1,572 k-points) to 48 s (bands at 3,430 k-points) on 16 vCPUs (Intel Xeon), summing to 4.4 min.", "BoltzTraP2, band interpolation and Boltzmann transport, 4 runs (4 atoms, 3 bands): from 7 s (98 irreducible k-points) to 21 s (1,572 irreducible k-points) on 4 vCPUs (AMD EPYC), summing to 46 s.", "BoltzTraP2, band interpolation and Boltzmann transport, 2 runs (4 atoms, 3 bands): 70 s (4,446 irreducible k-points) and 12 min (13,720 irreducible k-points) on 32 vCPUs (AMD EPYC).", "Together these used 8.3 vCPU-hours."]}}